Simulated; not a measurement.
{"formula": "YCo3Si2", "space_group": "Imma", "property": "orbital make-up of the electronic states", "method": {"name": "r²SCAN, with Löwdin's projections of the states", "program": "our DFT code", "known_error": "In our tests on 61 crystals, our DFT code and VASP agreed within 0.05 eV on a centre and 1 point on a share nine times in ten, but another choice of orbitals often changes a share by 10 to 60% of itself, and typically moves a centre by 0.1 eV, or by 0.3 for an early metal's d and 0.7 for a metal's p."}, "notes": ["Our DFT code projects the states on free atoms' orbitals, made orthogonal by Löwdin's method, and our own script averages over energy, so counts and shares are approximate.", "A shell's centre is the mean energy of the middle 80% of its filled states, over all its element's atoms, and its marks are the means around their 10% and 90% points. Its count includes its share of the bonds, so a formally empty shell has one too.", "Energies are from the Fermi level, and states are counted down to −12 eV, or −17 for Y 4d and Si 3p. A shell may have gaps between its marks, so its centre is a mean and needn't be a level. Weight in a distant band can pull a mark far out, and the centre too.", "Densities of states are of both spins, and are converged to about 5%, except beside narrow peaks and in dips. Those at the Fermi level are averaged over about 0.1 eV, so beside a steep edge they take in its tail.", "The rest of the states lies in shells that aren't named, such as most elements' outer s, or in no orbital, as between the atoms. Most metals' empty p shells aren't projected on, so their neighbours' counts and shares take in part of that weight.", "The d shell of Y is wide enough to take in part of the neighbours' states, so its weight in the filled states and at the Fermi level can be too high.", "The remaining notes are on the crystal's structure and ground state.", "r²SCAN puts the magnetic metals Cr, Fe and Co too low in energy beside many of their compounds, so one that has been made can seem unstable, most of all where that element is among its competing phases."], "values": {"filled_shells": {"Y 4d": {"electrons_per_atom": 2.2, "centre_eV": -2.62, "lower_mark_eV": -7.6, "upper_mark_eV": -0.7}, "Co 3d": {"electrons_per_atom": 8.0, "centre_eV": -1.77, "lower_mark_eV": -3.8, "upper_mark_eV": -0.6}, "Si 3p": {"electrons_per_atom": 2.9, "centre_eV": -4.14, "lower_mark_eV": -7.1, "upper_mark_eV": -1.5}}, "states_at_the_fermi_level_per_eV_per_atom": 0.28, "mean_states_per_eV_per_atom_in_ranges_from_the_fermi_level": {"−1.5 to 0 eV": 1.41, "−0.3 to 0 eV": 0.44, "0 to 0.3 eV": 0.24, "0 to 1.5 eV": 0.54}, "shares_at_the_fermi_level_percent": {"Co 3d": 63, "Si 3p": 13, "Y 4d": 11, "the rest": 14}, "states_at_the_fermi_level_per_eV_per_atom_of_its_element": {"Y 4d": 0.18, "Co 3d": 0.35, "Si 3p": 0.11}}, "structure": {"cell": {"a": 6.79, "b": 9.01, "c": 5.214}, "sites": [["Y", "4e", 0, 0.25, 0.7174], ["Co", "4c", 0.25, 0.25, 0.25], ["Co", "8f", 0.2778, 0, 0], ["Si", "8h", 0, 0.0798, 0.2041]], "relaxed_in": "r²SCAN", "starting_structure": "a guess, made by putting other elements into another crystal's structure, and relaxing or resizing it with learned potentials"}, "ground_state": {"method": "r²SCAN", "program": "our DFT code", "energy_above_hull_meV_per_atom": 26, "magnetic_order": "none"}, "notes_on_the_results": {"notes": ["Within 1.5 eV of the Fermi level the density of states, per eV and atom and averaged over about 0.1 eV, is highest (1.98) at −0.70 eV. It stays above half of that from −2.63 to −0.43 eV, which reaches beyond those 1.5 eV. Within 1.5 eV of the Fermi level it is lowest (0.23) at +0.30 eV."]}, "run_times": {"this_property": ["Our DFT code, r²SCAN single point with density of states (12 atoms, 9×9×9 k-mesh, 16×16×16 k-mesh for the density of states): 51 s on 16 vCPUs (AMD EPYC)."]}}